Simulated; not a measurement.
{"formula": "Rb2AgNbS4", "space_group": "Fddd", "property": "point defect", "of": {"defect": "interstitial S"}, "method": {"name": "r²SCAN+rVV10 supercell at one k-point, searched from several starting structures in PBEsol, corrected for its size, and set against HSE06's band edges", "program": "VASP 6.6.1, with our DFT code for the band edges and the permittivity, and pydefect 0.10.1 for the correction"}, "notes": ["Charges from +2 to −2 were calculated, in a supercell of 48 atoms whose images lie 11.1 Å apart. There, at one mean-value k-point, away from Γ, VASP relaxed 16 defect structures with PBEsol, and then, with r²SCAN+rVV10, the best at each charge that the defect held. A relaxation stops, often at its first step in the second functional, once it is predicted to gain under 4 meV more in the first or 8 meV in the second, and that gain is counted. One that runs out of steps may have up to 50 meV left. The size correction (after Kumagai and Oba) uses a static permittivity of 5.6 to 7.9 by axis.", "The remaining notes are on the crystal's structure and ground state.", "r²SCAN+rVV10 puts Cu's and Ag's filled d levels too high, so such a compound's gap is typically 0.6 to 1.1 eV too narrow, and can close."], "caution": "Some of these results are doubtful; see the notes after them.", "structure": {"origin_choice": 2, "cell": {"a": 5.906, "b": 13.459, "c": 23.266}, "sites": [["Rb", "16g", 0.125, 0.125, 0.4443], ["Ag", "8a", 0.125, 0.125, 0.125], ["Nb", "8b", 0.125, 0.125, 0.625], ["S", "32h", 0.0917, 0.2737, 0.9322]], "relaxed_in": "r²SCAN+rVV10", "starting_structure": "a measured one from the Crystallography Open Database"}, "values": {"host_band_gap_eV": 3.13, "stable_charges": [1, 0], "further_charges_may_be_stable": true, "transition_levels": [{"charges": "+1/0", "above_valence_band_eV": 0.36, "below_conduction_band_eV": 2.77}], "formation_energy_with_fermi_level_at_valence_band_top_eV": {"+2": 0.52, "+1": 0.42, "0": 0.78}, "formation_energy_with_fermi_level_in_mid_gap_eV": 0.78, "growth_for_these_energies": {"favours_the_defect": "most", "chemical_potentials_from_elements_at_0_K_eV": {"S": -0.03}, "in_equilibrium_with": ["solid AgS₂ (structure by analogy)", "solid Rb₂NbS₇ (structure by analogy)"]}, "opposite_growth": {"chemical_potentials_from_elements_at_0_K_eV": {"S": -0.5}, "in_equilibrium_with": ["elemental Ag", "solid Rb₃NbS₄ from the Materials Project", "solid RbNb₂S₄ (structure by analogy)"], "adds_to_formation_energy_eV": 0.47}, "unpaired_electrons": {"+1": 1, "0": 0}, "capture_of_a_carrier": {"charge_before": 1, "captures": "electron", "zero_phonon_line_eV": 2.77, "relaxation_energy_eV": 0.35, "mean_phonon_energy_meV": 31, "huang_rhys_factor": 11.0, "classical_barrier_to_nonradiative_capture_eV": 4.23, "emission_peak_if_radiative_eV": 2.42, "emission_width_at_300_K_eV": 0.33}}, "ground_state": {"method": "r²SCAN+rVV10", "program": "our DFT code", "energy_above_hull_meV_per_atom": 0, "magnetic_order": "none"}, "notes_on_the_results": {"notes": ["Aligned by the mean electrostatic potential, HSE06's valence-band top lies 0.38 eV below r²SCAN+rVV10's, and its conduction-band bottom 0.31 eV above r²SCAN+rVV10's, whose gap is 2.45 eV with the supercell's settings. Unless it is said below, a deep level stays put while those edges move, so its depth changes by that edge's shift.", "At a charge of −1, with one unpaired electron and 80% of the atoms' spin on one Nb, it has 1 S at 2.07 Å, and one Ag atom has moved 0.9 Å away from it. At a charge of 0, it has 1 S at 2.05 Å. At a charge of +1, with one unpaired electron and 71% of the atoms' spin on three S and one Ag, it has 1 S at 2.04 Å.", "At a charge of +2 it or the atoms near it can rearrange, but the best such structure that was found misses being stable by 0.10 eV where it comes nearest: it has 2 S at 2.12 Å.", "From its element at 0 K, whatever else that would form, it costs 0.03 eV less.", "At a charge of +1 the defect can capture an electron from the conduction-band bottom, which frees 2.77 eV. The atoms then move, by 4.0 amu^½ Å in mass-weighted distance, and give 0.35 eV to phonons, so the emission peaks at 2.42 eV. Of that relaxation, 0.16 eV is the correction for the cell's size, mostly for the ions' polarisation beyond it. The motion and its forces are only those within the cell. By the forces that set off that motion, the phonons' mean energy is 31 meV, and so the Huang–Rhys factor is 11. That makes the band 0.25 eV wide at half its height in the cold, and 0.33 eV at 300 K. The two states' parabolas cross 4.2 eV up, which is the classical barrier to capture without light. Any error in HSE06's gap passes into these energies. Stiff modes rule the phonons' mean energy, so the Huang–Rhys factor is a lower bound. The electron is taken from its band's edge, though by this method it first traps itself in this crystal, by 0.17 eV, which would lower the zero-phonon line by as much. In our tests in GaN, this method's emission peaks were 0.15 to 0.9 eV too low.", "Not every starting structure settled in the search for a distortion that traps a hole at a charge of −2, so a lower state at a charge of −1 may have been missed.", "At a charge of −1, but for the move of the conduction-band bottom to HSE06's, electrons are bound hardly more deeply than in the perfect crystal, if at all, and may lie on the host. So that charge isn't counted. Whether a charge more negative than 0 is stable isn't known, since that turns on an energy that this method can't give.", "These numbers aren't settled, and are only for information. With the Fermi level at the valence-band top, the formation energy came out at 3.56 eV at a charge of −1 and 6.96 eV at −2. Counted from the valence-band top, the runs put the level (0/−1) at 2.78 eV.", "The level (+1/0) lies inside r²SCAN's own valence band, and would leave the gap if it moved with that edge to HSE06's. Each charge's spin was chosen at a k-point that splits degenerate levels, and in PBEsol unless another came close there, so a higher one may be the true one. Only its likeliest places were calculated, so a lower one may have been missed. Only the nearest neighbours are listed, so longer bonds may be left out. HSE06 often makes so wide a gap too narrow, by a few tenths of an eV or, in the widest, by over 2 eV, so levels may lie further from one edge or both than is given, and one just inside the true gap may be missed. The edges' error also passes into the formation energies of charged states, and of those with a shallow or localised carrier."], "on_the_method": {"known_error": "This sort of defect wasn't checked systematically, but donors' levels deeper than 0.1 eV were 0.4 eV from measured ones on average, and anion vacancies' 0.6 eV; formation energies were 0.5 eV off for Schottky and Frenkel pairs, nearly all in halides, and a like calculation of neutral oxygen vacancies was 0.8 eV off."}}, "run_times": {"this_property": ["Our DFT code, r²SCAN single point, 2 runs (16 atoms): 11 s (20 k-points) and 24 s (120 k-points) on 4 vCPUs (AMD EPYC).", "Our DFT code, r²SCAN single point with band energies (16 atoms, 20 k-points, bands at 64 k-points): 11 s on 16 vCPUs (AMD EPYC).", "Our DFT code, r²SCAN single point with band energies (16 atoms, 20 k-points, bands at 20 k-points): 22 s on 4 vCPUs (AMD EPYC).", "Our DFT code, HSE06 single point with band energies (16 atoms, 24 k-points, bands at 2 k-points): 3.4 min on 16 vCPUs (AMD EPYC).", "Our DFT code, r²SCAN single point with band energies (16 atoms, 75 k-points, bands at 4 k-points): 19 s on 4 vCPUs (AMD EPYC).", "Our DFT code, r²SCAN DFPT Γ-point phonons, permittivity and Born charges with their ground state (16 atoms, 40 k-points, further k-points of its own for the field's response): 55 s on 16 vCPUs (AMD EPYC).", "pydefect, finite-size charge corrections, 27 runs: 2 to 5 s each on 4 vCPUs (AMD EPYC), summing to 73 s.", "Its runs, timed or not, include those on the perfect crystal, and any on an element, but not those behind its hull of competing phases."]}}